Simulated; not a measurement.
{"formula": "Y2ZnTe", "space_group": "R-3m", "property": "optical response and colour of a metal", "method": {"name": "r²SCAN+rVV10", "program": "dft", "known_error": "In our tests on 21 metals, its reflectance near 633 nm missed the measured one by 4 percentage points in the median, but by 19 to 28 in copper, TiN and AuAl₂, and in an earlier test by 38 in VN."}, "notes": ["The spectrum is that of independent particles, without local fields or spin–orbit coupling. The free electrons' damping isn't calculated, but taken as 0.1 eV. The transitions between bands are smeared by 0.1 eV, and their lifetimes, which would smooth peaks and dips, are left out.", "A reflectance is a flat surface's at normal incidence, and the colour is that of its mirror reflection in daylight. They and ε are means over polarisations. The film is free-standing and has that mean ε, and the sunlight is AM1.5G. The sphere is far smaller than the wavelength, and a value for a range is a mean over photon energy. The dip is the lowest clear local minimum from 390 to 750 nm, and its place is only rough.", "The lowest plasmon is taken as the first energy at which ε₁ rises through zero with an ε₂ under 2, or under 5 if that zero is sharp. The strongest peak of energy loss can lie far higher. Over 8 eV ε₁ often grazes zero, so the plasmon can be many eV wide, and another zero could have counted. Its energy hasn't been tested against measurement."], "values": {"unscreened_plasma_energy_of_free_electrons_eV": 3.4, "least_unscreened_plasma_energy_over_polarisations_eV": 2.8, "polarisation_of_plasmon_and_onset": "across c", "lowest_plasmon_eV": 14.27, "interband_onset_eV": null, "reflectance_percent": {"450 nm": 33, "550 nm": 30, "633 nm": 43, "650 nm": 44}, "permittivity_at_633_nm": {"ε1": -0.7, "ε2": 9.2}, "dip_in_reflectance": {"wavelength_nm": 520, "reflectance_percent": 30}, "interband_ε2": {"0.5 eV": 38, "0.75 eV": 19, "1 eV": 16, "1.25 eV": 10, "1.5 eV": 12, "2 eV": 8.3, "3 eV": 8.0, "5 eV": 7.2}, "plasmonic_quality_−ε1/ε2_at_633_nm": 0.08, "colour_CIELAB": {"L*": 64, "a*": 9, "b*": 0, "C*": 9}, "sunlight_absorbed_by_an_opaque_piece_percent": 55, "daylight_through_a_10_nm_film_percent": 50, "width_of_hyperbolic_range_eV": 0.0, "absorption_of_a_small_sphere_in_water_um2_per_um3": {"400 to 700 nm": 19, "700 to 1350 nm": 10}, "mean_interband_ε2_from_800_to_2500_nm": 17}, "structure": {"cell": {"a": 4.074, "c": 22.58}, "sites": [["Y", "6c", 0, 0, 0.2543], ["Zn", "3a", 0, 0, 0], ["Te", "3b", 0, 0, 0.5]], "relaxed_in": "r²SCAN+rVV10", "starting_structure": "a calculated one from the Alexandria database"}, "ground_state": {"method": "r²SCAN+rVV10", "program": "dft", "energy_above_hull_meV_per_atom": 89, "magnetic_order": "none"}, "notes_on_the_results": {"notes": ["The free electrons' plasma energy is 3.40 eV (3.7 across c and 2.8 along c). The plasmon is given for light polarised across c, where the crystal conducts best. That polarisation's ε₁ first rises through zero at 1.32 eV, but with an ε₂ of 8.0 that is too damped to count as a plasmon. The lowest zero that is sharp, or has little loss, is the plasmon at 14.27 eV.", "Up to 8 eV, the mean ε₂ of the transitions between bands has local peaks of 14 at 1.6 eV and 12 at 3.4 eV. For light polarised across c, the ε₂ of the transitions between bands is already over 1 at 0.3 eV, the lowest energy that is looked at, so no onset is given. A clear window, in which it stays under 1 just above the plasmon, is looked for only where the plasmon lies under 5 eV.", "At 633 nm, depending on the polarisation, it reflects 43% across c and 41% along c, a contrast of 3 points by the unrounded values.", "Between 0.5 and 5 eV, a small sphere of it in water absorbs with its most prominent peak at 2.05 eV, where its cross-section for each volume is 23 μm² per μm³ and ε is −0.08 + 7.8i for the polarisation that absorbs most. By 5 eV that cross-section has risen further, to 50. The sphere's plasmon needs ε₁ near −3.5 and a small ε₂.", "From 5.29 eV to 6.66 eV, ε₁ is negative for one polarisation and positive for another, and that is the widest of several such stretches. But to count as hyperbolic it has to be larger in size than ε₂ in both, and no such range is 0.05 eV wide. Within that stretch it comes nearest at 5.93 eV, where ε is −1.6 + 6.3i across c and 1.6 + 6.5i along c.", "The remaining notes are on the crystal's structure and ground state.", "Another structure of this formula, one from Alexandria in space group Cmcm, lies 67 meV per atom below the crystal."]}, "run_times": {"this_property": ["r²SCAN+rVV10 single point with independent-particle optics (4 atoms, 578 k-points, 289-point k-mesh for the optics, 67 bands, k·p interpolation between the k-points): 36 s on 4 vCPUs (Intel Xeon)."]}}